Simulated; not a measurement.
{"formula": "Cs2ZnI4", "space_group": "Pnma", "property": "band gap", "method": {"name": "HSE06, without phonons or spin–orbit coupling, but for the values that name the coupling", "program": "dft"}, "notes": ["The change that spin–orbit coupling makes to the gap is from HSE06 made self-consistent with it.", "HSE06's band edges weren't searched for again with the coupling, so its gap with that may really be narrower."], "caution": "The crystal's structure or ground state is in some doubt; see the notes after the results.", "structure": {"cell": {"a": 10.803, "b": 8.212, "c": 14.241}, "sites": [["Cs", "4c", 0.0258, 0.25, 0.1633], ["Cs", "4c", 0.3684, 0.25, 0.8996], ["Zn", "4c", 0.263, 0.25, 0.578], ["I", "4c", 0.0023, 0.25, 0.8949], ["I", "4c", 0.1882, 0.25, 0.404], ["I", "8d", 0.1685, 0.5088, 0.6539]], "relaxed_in": "r²SCAN+rVV10", "starting_structure": "a calculated one from the Materials Project"}, "values": {"band_gap_eV": 4.37, "gap_type": "direct", "valence_top_at": "Γ", "conduction_bottom_at": "Γ", "least_direct_gap_eV": 4.37, "band_gap_with_spin_orbit_eV": 4.1, "least_direct_gap_with_spin_orbit_eV": 4.1}, "ground_state": {"method": "r²SCAN+rVV10", "program": "dft", "energy_above_hull_meV_per_atom": 0, "band_gap_eV": 3.83, "band_gap_with_spin_orbit_eV": 3.6, "magnetic_order": "none"}, "notes_on_the_results": {"notes": ["The remaining notes are on the crystal's structure and ground state.", "The ground state's band edges weren't searched for again with spin–orbit coupling, so its gap with that may be too wide."], "on_the_method": {"known_error": "In our tests on ten ionic halides to which it gave 4 to 6 eV, HSE06 was 1.1 to 2.6 eV narrower than the measured band gap."}}, "run_times": {"this_property": ["HSE06 single point with band energies (28 atoms, 4 k-points, bands at 6 k-points): 60 s on 32 vCPUs (AMD EPYC).", "HSE06 single point (28 atoms, 4 k-points): 21 s on 32 vCPUs (AMD EPYC).", "HSE06+SOC single point (28 atoms, 4 k-points): 1.7 min on 32 vCPUs (AMD EPYC).", "Together these used 99 vCPU-minutes."]}}